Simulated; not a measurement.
{"title": "A matched pair for the selective deposition of Mo: MoCl₅, with SiMe₃(NMe₂) as the inhibitor, on H-terminated Si and on SiO₂", "precursor": "MoCl₅ [molybdenum pentachloride]", "inhibitor": "SiMe₃(NMe₂) [(dimethylamino)trimethylsilane]", "co-reactant": "H₂ [hydrogen]", "series": ["Selective deposition: MoCl₅ [molybdenum pentachloride], after SiMe₃(NMe₂) [(dimethylamino)trimethylsilane], on two surfaces. The first is each member in turn, and the second is amorphous SiO₂ with 4.1 OH per nm²", "Selective deposition: each precursor, after SiMe₃(NMe₂) [(dimethylamino)trimethylsilane], on two surfaces. The first is Si(100)-(2×1), with one H on each dimer atom, and the second is amorphous SiO₂ with 4.1 OH per nm²", "Selective deposition: MoCl₅ [molybdenum pentachloride], after each inhibitor, on two surfaces. The first is Si(100)-(2×1), with one H on each dimer atom, and the second is amorphous SiO₂ with 4.1 OH per nm²"], "method": "Plane-wave PAW DFT, on periodic slabs. Learned potentials quenched any glass and proposed the poses and paths, and r²SCAN+rVV10 refined the lowest, so it gives the structures, bond lengths and charges. The other functionals' energies are single points on those structures, with hybrids only where the slab has a gap. A lower pose or path may exist, and only a few sorts of first reaction were searched. On a layer those were up to three sorts at what is left of the surface, and one attack on the inhibitor.", "known_errors": "Such calculations failed our test of whether they predict a measured selectivity. A kinetic rule, which we fixed beforehand, turned their energies into a call of growth on one surface, on the other, or with no selectivity. It was right for 22 of 50 published cases (44%), where always saying “no selectivity” is right for 25. Of the 25 selective cases it got 6 and had 3 backwards, and it called 9 of the other 25 selective. Where all the functionals agreed it was right for 19 of 38. On 24 further cases it got 11, as does that same guess. This tests the slabs, the energies and that rule together, and says nothing of any one energy's accuracy. The simpler comparisons of rates that are given here weren't tested themselves, and neither they nor the methods' agreement should be read as a forecast of whether or where a film grows. Each surface is one small, ideal patch, which is taken to stay as it is. A rate is that of the most reactive site that was found, however scarce, so a face with few such sites can seem as reactive as one with many. Steps, grain boundaries, dirt, later reactions, the precursor's decomposition in the gas and the growth of nuclei are left out, so a ratio of first steps' rates isn't a film's selectivity. This method's transition states missed our check against measurements: r²SCAN+rVV10 put 18 of 19, mostly of small molecules on silicon and metals, lower against the gas than experiments do, and was off by 0.38 eV on average (76% of their mean size, or 3.7 decades in a rate at 250 °C), and rev-vdW-DF2 by 0.30 eV (59%). A second check judged r²SCAN+rVV10's mean errors by pass marks that we fixed beforehand. Its measurements are mostly of small molecules, and its desorptions mostly of weakly bound ones, near 200 K. The 55 free-energy barriers to desorption from metals were 22% off, mostly too high, which passes, but is no better than guessing one value for all (rev-vdW-DF2 was 30% off, mostly too low, and misses). Without Au and Ag r²SCAN+rVV10's error is 32%, which would miss. The 31 on bare oxides and graphite were 18% off, which passes (rev-vdW-DF2 was 29% off, and misses). The 20 prefactors of desorption were 1.5 decades off, mostly too high, which only just passes, but is no better than guessing one value for all. The 16 free-energy barriers to a first reaction on metals were 26% off, mostly too low, which misses (rev-vdW-DF2 was 26% off, mostly too low, and misses). The 14 free-energy barriers to a layer's decomposition on metals were 51% off, mostly too high, which misses, and is no better than guessing one value for all (rev-vdW-DF2 was 50% off, and misses). The worst was four times too high, in a perfect layer that left its fragments no free site, and 3 more layers gave no value. The 10 chances that a precursor reacts at a collision were 4.2 decades off, too high in 8, which misses, and is no better than guessing one value for all (rev-vdW-DF2 was 4.0 decades off, too high in 8, and misses). About half of those references are our estimates from the dose that saturates a face, whereas the calculation is for its best site. The 12 chances that H₂ or CH₄ reacts at a collision with a metal were 1.6 decades off, too high in 12, which passes (rev-vdW-DF2 was 1.0 decades off, too high in 10, and passes). The 43 full layers' densities were 27% off, which misses. On metals the outcome was right for 42 of 43 molecules that react on heating, and 18 of 27 that leave whole, which misses. Another 5 of its slowest cases hadn't ended. No rate was checked for a precursor of Mo, Ru or Hf, on a native oxide, or for any precursor on a layer. Our H-terminated Si(100) is taken to keep all its H, but a dimer's loss of H₂ costs only 2.2 eV on average in r²SCAN+rVV10. So a hot face has some bare dimers, whose reactions are left out, and can outweigh those that are given. The SiO₂ slab isn't in its lowest form. The values here count from the slab as it was prepared, unless they say otherwise.", "definitions": "Energies are electronic ones, in eV, with no zero-point term. A binding energy, a top and a reaction energy count from the surface and the molecule apart, and are negative where they lie lower. A reaction's top is its highest saddle, or what stands in for one, and its products may lie higher still. Its barrier is that top above the whole molecule's bound state, as it's given. No barrier was searched between that state and the gas or a path's start, so the desorption barrier is taken as the binding's size. A reaction's values are those of the site where its path was followed, and its product may lie lower at another. A table of the fastest reaction's rates takes each method's own fastest at each temperature. But on a layer each reaction's way in from the gas was followed too, and gives the top where it's the harder step. A layer's loss counts from the intact layer, with any co-reactant apart. It's that of one of the better-held molecules, so a weaker one may go sooner, and the last ones later. A method that has no value for it is given r²SCAN+rVV10's in the fates. Those and the uptakes are a freshly dosed layer's, before any co-reactant. A star marks what is bound to the surface, and ·H a molecule or ligand that has taken up a hydrogen.", "rates": {"about": "Rates are by transition-state theory, from each named method's energies on r²SCAN+rVV10's structures, with a value for each temperature. The spread is the range of the methods' logarithms. rev-vdW-DF2 and optB88-vdW are close kin, so their agreement shows little. Gases are ideal, with their translation, rigid rotation, symmetry number and spin. Calculated vibrations are r²SCAN+rVV10's harmonic ones, of the whole molecule and of the surface's light atoms that it engages. A small imaginary one counts as real, and any under 50 cm⁻¹ is raised to that. Vibrations from the clean face are r²SCAN+rVV10's harmonic ones for the same sort of state without the inhibitor, so they leave out any entropy that crowding takes. Estimated vibrations come from a rule of ours, which turns a gas's rigid motions into soft vibrations and is fitted to calculated ones, so their prefactors are only typical ones. On 919 calculated states, most of them outside that fit, it misses the free energy's thermal part by 12% on average (about 13-fold in a rate at 280 °C), and by far more with bulky ligands, so it's shifted to match a like calculated state where there is one. Every site is taken to cover 0.2 nm², to match the calculated one, to ignore its neighbours and to trap each molecule that strikes it while it's empty. Desorption follows from that by detailed balance. “At once” marks a constant over kT/h, about 10¹³ s⁻¹, where this theory fails and no spread is given. A reaction's rate is how fast an unreacted site is converted for good, if that were its only reaction. A product can fall back until its by-product leaves, or until a further step uses it up, which is assumed to take a second. Only the time that a site spends unreacted is counted, so a rate can exceed that step's. A layer's group that leaves as a molecule counts as lost only once it's in the gas. The rate includes the wait for a molecule, so it can't exceed the collisions, and methods that all reach that limit may still differ on the barrier. Tunnelling, other conformers and a weakly bound molecule's free gliding are left out, so the spread isn't the whole error. These are single steps on an ideal face, and not rates of growth.", "celsius": [250, 400, 550], "pressures_Pa": {"precursor": 10, "inhibitor": 100, "co-reactant": 100}}, "surfaces": {"H-terminated Si": {"is": "Si(100)-(2×1), with one H on each dimer atom", "note": "This is the flat monohydride, whereas a wafer that was last cleaned in HF is rougher and richer in H.", "slab's_band_edges_from_the_vacuum_eV": {"r²SCAN+rVV10": {"highest_filled": -5.24, "lowest_empty": -3.56}, "HSE06-D3(BJ)": {"highest_filled": -5.49, "lowest_empty": -3.37}}}, "SiO₂": {"is": "amorphous SiO₂ with 4.1 OH per nm²", "note": "This is one patch of 1.5 nm² of one glass, whose sites differ from each other and from other patches'. It has strained small rings, and hollows about 5 Å deep.", "slab's_band_edges_from_the_vacuum_eV": {"r²SCAN+rVV10": {"highest_filled": -8.15, "lowest_empty": -1.93}, "HSE06-D3(BJ)": {"highest_filled": -9.09, "lowest_empty": -1.75}}}}, "precursor_on_the_clean_surfaces": {"H-terminated Si": {"cell": "1.18 nm², 80 atoms before the gas, 2×2 k-points and 510 eV", "doubts": ["Some of these results are doubtful; see the notes after them."], "whole_molecule": {"held_by": "1 bond between its Mo and the face's H", "shortest_distances_Å": {"its Mo to the face's H": 1.95}, "its_most_stretched_bond": "Mo–Cl, by 4%", "binding_energy_eV": {"r²SCAN+rVV10": -0.74, "rev-vdW-DF2": -0.72, "optB88-vdW": -0.89, "HSE06-D3(BJ)": -1.0, "spread": "0.28 eV (38%)"}, "vibrations": "calculated", "desorption": {"log10_prefactor_per_second_at_400_C": 16.2, "log10_rate_constant_per_second": {"r²SCAN+rVV10": [10.4, 11.7, 12.5], "rev-vdW-DF2": [10.6, 11.9, 12.6], "optB88-vdW": [8.9, 10.6, 11.6], "HSE06-D3(BJ)": [7.9, 9.8, 10.9], "spread": [2.7, 2.1, 1.7]}}}, "fastest_reaction_by_r²SCAN+rVV10_at_400_C": {"equation": "Si–H* + MoCl₅ → Si–MoCl₄* + HCl", "sort": "exchange of its Cl with the face's Si–H", "lengths_at_its_top_Å": {"Si–H, parting": 1.83, "H–Cl, forming": 1.58, "Mo–Si, forming": 2.86}, "barrier_eV": {"r²SCAN+rVV10": 0.76, "rev-vdW-DF2": 0.74, "optB88-vdW": 0.84, "HSE06-D3(BJ)": 0.67, "spread": "0.17 eV (22%)"}, "top_eV": {"r²SCAN+rVV10": 0.02, "rev-vdW-DF2": 0.02, "optB88-vdW": -0.05, "HSE06-D3(BJ)": -0.33, "spread": "0.35 eV"}, "reaction_energy_with_the_by_product_in_the_gas_eV": {"r²SCAN+rVV10": -0.27, "rev-vdW-DF2": -0.27, "optB88-vdW": -0.35, "HSE06-D3(BJ)": -0.71, "spread": "0.44 eV (163%)"}, "desorption_barrier_of_the_by_product_eV": {"r²SCAN+rVV10": 0.2, "rev-vdW-DF2": 0.15, "optB88-vdW": 0.19, "HSE06-D3(BJ)": 0.28, "spread": "0.13 eV (65%)"}, "vibrations": "calculated and estimated", "log10_prefactor_per_second_at_400_C": 12.4}, "log10_rate_of_the_fastest_reaction_per_site_per_second": {"r²SCAN+rVV10": [-0.7, -0.6, -0.4], "rev-vdW-DF2": [-0.5, -0.5, -0.4], "optB88-vdW": [0.6, 0.4, 0.3], "HSE06-D3(BJ)": [2.6, 2.0, 1.7], "spread": [3.3, 2.6, 2.1]}, "other_reactions": [{"equation": "Si–H* + MoCl₅ → Si–Cl* + MoHCl₄", "r²SCAN+rVV10": {"top_eV": -0.04, "reaction_energy_with_the_by_product_in_the_gas_eV": -0.17}}, {"equation": "MoCl₅ → MoCl₅*, with new covalent bonds", "doubts": ["Some of these results are doubtful; see the notes after them."], "r²SCAN+rVV10": {"top_eV": 0.04, "reaction_energy_eV": -0.41}, "notes_on_the_results": {"doubts": ["At 400 °C its product mostly falls back.", "The total spin changes on its way, and that crossing wasn't calculated."]}}, {"equation": "MoCl₅ → MoCl₄* + Cl*, opening one of the face's Si–Si bonds", "r²SCAN+rVV10": {"top_eV": 0.37, "reaction_energy_eV": -0.68}, "notes_on_the_results": {"doubts": ["At 400 °C its product mostly falls back.", "A path with a saddle 0.10 eV lower was passed over, for its poorer product or its other stages."]}}], "notes_on_the_results": {"doubts": ["D3's coefficients for Mo switch near these structures, by a step of about 0.09 eV for each such atom, so HSE06-D3(BJ)'s values are less sure."]}}, "SiO₂": {"cell": "1.45 nm², 101 atoms before the gas, 1×1 k-points and 540 eV", "whole_molecule": {"held_by": "1 bond between its Mo and the face's O and 1 hydrogen bond between its Cl and the face's H", "shortest_distances_Å": {"its Mo to the face's O": 2.28, "its Cl to the face's H": 2.11}, "bader_charge_of_the_bound_molecule_e": -0.04, "binding_energy_eV": {"r²SCAN+rVV10": -1.08, "rev-vdW-DF2": -0.9, "optB88-vdW": -1.18, "HSE06-D3(BJ)": -1.15, "spread": "0.28 eV (26%)"}, "vibrations": "calculated", "desorption": {"log10_prefactor_per_second_at_400_C": 17.6, "log10_rate_constant_per_second": {"r²SCAN+rVV10": [8.3, 10.4, 11.7], "rev-vdW-DF2": [10.0, 11.7, 12.8], "optB88-vdW": [7.4, 9.7, 11.1], "HSE06-D3(BJ)": [7.6, 9.9, 11.3], "spread": [2.6, 2.0, 1.7]}}}, "fastest_reaction_by_r²SCAN+rVV10_at_400_C": {"equation": "O–H* + MoCl₅ → O–MoCl₄* + HCl", "doubts": ["Some of these results are doubtful; see the notes after them."], "sort": "exchange of its Cl with the face's O–H", "lengths_at_its_top_Å": {"O–H, parting": 1.83, "H–Cl, forming": 1.31, "Mo–O, forming": 1.96}, "barrier_eV": {"r²SCAN+rVV10": 0.66, "rev-vdW-DF2": 0.6, "optB88-vdW": 0.56, "HSE06-D3(BJ)": 0.64, "spread": "0.10 eV (15%)"}, "top_eV": {"r²SCAN+rVV10": -0.41, "rev-vdW-DF2": -0.31, "optB88-vdW": -0.62, "HSE06-D3(BJ)": -0.51, "spread": "0.31 eV (76%)"}, "reaction_energy_with_the_by_product_in_the_gas_eV": {"r²SCAN+rVV10": -0.2, "rev-vdW-DF2": -0.15, "optB88-vdW": -0.4, "HSE06-D3(BJ)": -0.35, "spread": "0.25 eV (125%)"}, "the_same_with_the_product_settled_to_a_lower_form_which_the_rates_do_not_use_eV": {"r²SCAN+rVV10": -0.67, "rev-vdW-DF2": -0.5, "optB88-vdW": -0.65, "HSE06-D3(BJ)": -0.72, "spread": "0.22 eV (33%)"}, "desorption_barrier_of_the_by_product_eV": {"r²SCAN+rVV10": 0.34, "rev-vdW-DF2": 0.31, "optB88-vdW": 0.4, "HSE06-D3(BJ)": 0.37, "spread": "0.09 eV (26%)"}, "vibrations": "calculated", "log10_prefactor_per_second_at_400_C": 13.3, "notes_on_the_results": {"doubts": ["Another proposed path, which might be lower, came to nothing in DFT."]}}, "log10_rate_of_the_fastest_reaction_per_site_per_second": {"r²SCAN+rVV10": [3.1, 2.3, 1.8], "rev-vdW-DF2": [2.2, 1.6, 1.2], "optB88-vdW": [4.1, 3.7, 3.1], "HSE06-D3(BJ)": [3.8, 3.0, 2.4], "spread": [1.9, 2.1, 1.9]}, "other_reactions": [{"equation": "MoCl₅ → MoCl₄* + Cl*", "no_result": "DFT followed it, but its top, its product or its rate was unsound, so its values are left out. As calculated it wasn't clearly faster than those that are given, though it might be."}]}}, "inhibitor_on_the_clean_surfaces": {"H-terminated Si": {"cell": "1.18 nm², 80 atoms before the gas, 2×2 k-points and 510 eV", "whole_molecule": {"held_by": "no bond or hydrogen bond, going by distances", "shortest_distances_Å": {"its N to the face's H": 2.29}, "binding_energy_eV": {"r²SCAN+rVV10": -0.45, "rev-vdW-DF2": -0.45, "optB88-vdW": -0.61, "HSE06-D3(BJ)": -0.55, "ωB97M-V": -0.53, "spread": "0.16 eV (36%)"}, "vibrations": "calculated", "desorption": {"log10_rate_constant_per_second": {"r²SCAN+rVV10": ["at once", "at once", "at once"], "rev-vdW-DF2": ["at once", "at once", "at once"], "optB88-vdW": [12.0, 13.1, "at once"], "HSE06-D3(BJ)": [12.6, "at once", "at once"], "ωB97M-V": [12.8, "at once", "at once"]}}}, "fastest_reaction_by_r²SCAN+rVV10_at_400_C": {"equation": "Si–H* + SiMe₃(NMe₂) → Si–SiMe₃* + HNMe₂", "sort": "exchange of its NMe₂ with the face's Si–H", "lengths_at_its_top_Å": {"Si–H, parting": 2.41, "H–N, forming": 1.02, "Si–Si, forming": 2.81}, "barrier_eV": {"r²SCAN+rVV10": 1.22, "rev-vdW-DF2": 1.15, "optB88-vdW": 1.23, "HSE06-D3(BJ)": 1.08, "ωB97M-V": 1.31, "spread": "0.23 eV (19%)"}, "top_eV": {"r²SCAN+rVV10": 0.77, "rev-vdW-DF2": 0.7, "optB88-vdW": 0.62, "HSE06-D3(BJ)": 0.53, "ωB97M-V": 0.78, "spread": "0.25 eV (32%)"}, "reaction_energy_with_the_by_product_in_the_gas_eV": {"r²SCAN+rVV10": 0.11, "rev-vdW-DF2": 0.04, "optB88-vdW": 0.01, "HSE06-D3(BJ)": -0.16, "ωB97M-V": 0.1, "spread": "0.27 eV (245%)"}, "desorption_barrier_of_the_by_product_eV": {"r²SCAN+rVV10": 0.29, "rev-vdW-DF2": 0.29, "optB88-vdW": 0.38, "HSE06-D3(BJ)": 0.33, "ωB97M-V": 0.33, "spread": "0.09 eV (31%)"}, "vibrations": "calculated", "log10_prefactor_per_second_at_400_C": 11.0}, "log10_rate_of_the_fastest_reaction_per_site_per_second": {"r²SCAN+rVV10": [-10.4, -8.2, -6.8], "rev-vdW-DF2": [-9.6, -7.6, -6.4], "optB88-vdW": [-8.9, -7.1, -5.9], "HSE06-D3(BJ)": [-8.0, -6.4, -5.3], "ωB97M-V": [-10.4, -8.3, -6.9], "spread": [2.4, 1.9, 1.6]}, "other_reactions": [{"equation": "Si–H* + SiMe₃(NMe₂) → Si–NMe₂* + SiHMe₃", "r²SCAN+rVV10": {"top_eV": 0.92, "reaction_energy_with_the_by_product_in_the_gas_eV": -0.03}}, {"equation": "SiMe₃(NMe₂) → SiMe₃* + NMe₂*, opening one of the face's Si–Si bonds", "r²SCAN+rVV10": {"top_eV": 1.59, "reaction_energy_eV": 0.04}, "notes_on_the_results": {"doubts": ["At 400 °C its product mostly falls back."]}}]}, "SiO₂": {"cell": "1.45 nm², 101 atoms before the gas, 1×1 k-points and 540 eV", "whole_molecule": {"held_by": "1 hydrogen bond between its N and the face's H", "shortest_distances_Å": {"its N to the face's H": 1.61}, "its_most_stretched_bond": "Si–N, by 3%", "bader_charge_of_the_bound_molecule_e": 0.12, "binding_energy_eV": {"r²SCAN+rVV10": -1.08, "rev-vdW-DF2": -1.06, "optB88-vdW": -1.3, "HSE06-D3(BJ)": -1.18, "ωB97M-V": -1.06, "spread": "0.24 eV (22%)"}, "vibrations": "calculated", "desorption": {"log10_prefactor_per_second_at_400_C": 18.2, "log10_rate_constant_per_second": {"r²SCAN+rVV10": [8.8, 10.9, 12.2], "rev-vdW-DF2": [9.0, 11.1, 12.4], "optB88-vdW": [6.7, 9.3, 10.9], "HSE06-D3(BJ)": [7.9, 10.2, 11.7], "ωB97M-V": [9.1, 11.1, 12.4], "spread": [2.4, 1.8, 1.5]}}}, "fastest_reaction_by_r²SCAN+rVV10_at_400_C": {"equation": "O–H* + SiMe₃(NMe₂) → O–SiMe₃* + HNMe₂", "doubts": ["Some of these results are doubtful; see the notes after them."], "sort": "exchange of its NMe₂ with the face's O–H", "lengths_at_its_top_Å": {"O–H, parting": 2.16, "H–N, forming": 1.02, "Si–O, forming": 1.93}, "barrier_eV": {"r²SCAN+rVV10": 0.45, "rev-vdW-DF2": 0.48, "optB88-vdW": 0.43, "HSE06-D3(BJ)": 0.54, "ωB97M-V": 0.38, "spread": "0.16 eV (36%)"}, "top_eV": {"r²SCAN+rVV10": -0.64, "rev-vdW-DF2": -0.59, "optB88-vdW": -0.87, "HSE06-D3(BJ)": -0.64, "ωB97M-V": -0.68, "spread": "0.28 eV (44%)"}, "reaction_energy_with_the_by_product_in_the_gas_eV": {"r²SCAN+rVV10": -0.99, "rev-vdW-DF2": -0.92, "optB88-vdW": -1.02, "HSE06-D3(BJ)": -1.01, "ωB97M-V": -1.0, "spread": "0.10 eV (10%)"}, "desorption_barrier_of_the_by_product_eV": {"r²SCAN+rVV10": 0.51, "rev-vdW-DF2": 0.47, "optB88-vdW": 0.66, "HSE06-D3(BJ)": 0.54, "ωB97M-V": 0.54, "spread": "0.19 eV (37%)"}, "vibrations": "calculated", "log10_prefactor_per_second_at_400_C": 12.1, "notes_on_the_results": {"doubts": ["An approximate top stands in for its transition state, so its rate is rough.", "Its top is a saddle that a separate search of ours found, and wasn't converged again here."]}}, "log10_rate_of_the_fastest_reaction_per_site_per_second": {"r²SCAN+rVV10": [3.3, 2.4, 1.7], "rev-vdW-DF2": [2.8, 2.0, 1.4], "optB88-vdW": [5.1, 4.1, 3.2], "HSE06-D3(BJ)": [3.3, 2.3, 1.7], "ωB97M-V": [3.7, 2.6, 2.0], "spread": [2.3, 2.1, 1.8]}}}, "inhibitor_layers": {"H-terminated Si": {"no_layer": "No layer was built, since by r²SCAN+rVV10 the whole molecule leaves within a second even at 100 °C, and no reaction that was found would leave a lasting product within an hour at 1 kPa and up to 400 °C."}, "SiO₂": {"form": "a layer of SiC₃H₉ from SiMe₃(NMe₂), held by Si–O bonds, in place of some of the face's H (SiMe₃(NMe₂) + H* → SiC₃H₉* + C₂H₇N)", "molecules_in_the_cell": 4, "molecules_per_nm2": 2.8, "height_Å": 3.1, "bonds_to_the_face": {"Si–O": {"for_each_molecule": 1.0, "mean_Å": 1.67}}, "share_of_the_face_hidden_from_above": 0.79, "widest_opening_from_above_Å": 3.2, "widest_opening_with_one_missing_Å": 5.1, "face's_protons_left_in_the_cell": {"O–H": 2}, "energy_of_adding_the_first_eV": {"r²SCAN+rVV10": -1.06, "rev-vdW-DF2": -0.97, "optB88-vdW": -1.11, "HSE06-D3(BJ)": -1.12, "ωB97M-V": -1.06, "spread": "0.15 eV (14%)"}, "loss_by_heat": {"equation": "C₃H₉OSi* + H* → C₃H₁₀OSi", "doubts": ["Some of these results are doubtful; see the notes after them."], "top_eV": {"r²SCAN+rVV10": 1.49, "rev-vdW-DF2": 1.39, "optB88-vdW": 1.46, "HSE06-D3(BJ)": 1.59, "ωB97M-V": 1.52, "spread": "0.20 eV (13%)"}, "reaction_energy_with_the_by_product_in_the_gas_eV": {"r²SCAN+rVV10": 2.16, "rev-vdW-DF2": 1.95, "optB88-vdW": 2.21, "HSE06-D3(BJ)": 2.31, "ωB97M-V": 2.17, "spread": "0.36 eV (17%)"}, "vibrations": "calculated and estimated", "log10_rate_per_molecule_per_second": {"r²SCAN+rVV10": [-1.4, 2.0, 4.1], "rev-vdW-DF2": [-0.4, 2.7, 4.7], "optB88-vdW": [-1.5, 2.2, 4.3], "HSE06-D3(BJ)": [-2.5, 1.3, 3.5], "ωB97M-V": [-1.7, 1.8, 3.9], "spread": [2.1, 1.4, 1.2]}, "notes_on_the_results": {"doubts": ["Its top has no imaginary vibration among the atoms that were moved, so it's very flat, or needs more of the face to move.", "A path with a saddle 0.28 eV lower was passed over, for its poorer product or its other stages.", "The step C₃H₉OSi* + H* → C₃H₁₀OSi uses up a cell's 2 remaining acidic H, so by itself it can take at most 2 of its 4 molecules, and only thins the layer.", "The layer is crowded, in that its weakest molecule gains 0.4 eV less than a lone one in r²SCAN+rVV10. Any one molecule's loss can relieve that, so a fast loss may only thin the layer."]}}, "loss_by_H₂": {"equation": "C₃H₉Si* + H₂ → C₃H₁₀Si + H*", "doubts": ["Some of these results are doubtful; see the notes after them."], "top_eV": {"r²SCAN+rVV10": 2.46, "rev-vdW-DF2": 2.38, "optB88-vdW": 2.44, "HSE06-D3(BJ)": 2.45, "ωB97M-V": 2.59, "spread": "0.21 eV (9%)"}, "reaction_energy_with_the_by_product_in_the_gas_eV": {"rev-vdW-DF2": 1.13, "optB88-vdW": 1.4, "HSE06-D3(BJ)": 1.21, "ωB97M-V": 1.29}, "vibrations": "calculated", "log10_rate_per_molecule_per_second": {"rev-vdW-DF2": [-19.4, -14.2, -10.9], "optB88-vdW": [-20.0, -14.7, -11.3], "HSE06-D3(BJ)": [-14.7, -11.3], "ωB97M-V": [-21.4, -15.8, -12.2]}, "notes_on_the_results": {"doubts": ["The layer is crowded, in that its weakest molecule gains 0.4 eV less than a lone one in r²SCAN+rVV10. Any one molecule's loss can relieve that, so a fast loss may only thin the layer."]}}}}, "precursor_on_a_full_layer": {"SiO₂": {"note": "These take the layer as given, though r²SCAN+rVV10 doesn't show it to stay at 400 or 550 °C.", "cell": "1.45 nm², with 149 atoms in the slab and its layer, 1×1 k-points and a cutoff of 540 eV", "not_searched": ["The clean face's reaction MoCl₅ → MoCl₄* + Cl* wasn't searched here."], "whole_molecule": {"held_by": "no bond or hydrogen bond, going by distances", "shortest_distances_Å": {"its Cl to an inhibitor's H": 2.87}, "height_of_its_Mo_above_the_undisturbed_layer's_highest_heavy_atom_Å": 1.3, "bader_charge_of_the_bound_molecule_e": -0.01, "binding_energy_eV": {"r²SCAN+rVV10": -0.56, "rev-vdW-DF2": -0.51, "optB88-vdW": -0.76, "HSE06-D3(BJ)": -0.73, "spread": "0.25 eV (45%)"}, "vibrations": "estimated", "desorption": {"log10_rate_constant_per_second": {"r²SCAN+rVV10": [12.5, "at once", "at once"], "rev-vdW-DF2": [13.0, "at once", "at once"], "optB88-vdW": [10.6, 12.0, 12.8], "HSE06-D3(BJ)": [10.9, 12.2, 12.9], "spread": [2.4, null, null]}}}, "fastest_reaction_by_r²SCAN+rVV10_at_400_C": {"equation": "O–[C₃H₉Si]* + MoCl₅ → O–MoCl₄* + [C₃H₉Si]Cl, where the inhibitor's group is in square brackets", "sort": "an attack across the Si–O bond that anchors the inhibitor", "lengths_at_its_top_Å": {"Si–O, parting": 2.84, "Si–Cl, forming": 3.61, "Mo–O, forming": 1.97}, "barrier_eV": {"r²SCAN+rVV10": 1.67, "rev-vdW-DF2": 1.73, "optB88-vdW": 1.61, "HSE06-D3(BJ)": 1.74, "spread": "0.13 eV (8%)"}, "top_eV": {"r²SCAN+rVV10": 1.11, "rev-vdW-DF2": 1.22, "optB88-vdW": 0.86, "HSE06-D3(BJ)": 1.01, "spread": "0.36 eV (32%)"}, "reaction_energy_with_the_by_product_in_the_gas_eV": {"r²SCAN+rVV10": 0.11, "rev-vdW-DF2": 0.23, "optB88-vdW": 0.24, "HSE06-D3(BJ)": 0.0, "spread": "0.24 eV (218%)"}, "desorption_barrier_of_the_by_product_eV": {"r²SCAN+rVV10": 0.28, "rev-vdW-DF2": 0.19, "optB88-vdW": 0.57, "HSE06-D3(BJ)": 0.31, "spread": "0.38 eV (136%)"}, "vibrations": "estimated", "log10_prefactor_per_second_at_400_C": 12.2}, "log10_rate_of_the_fastest_reaction_per_site_per_second": {"r²SCAN+rVV10": [-12.0, -9.5, -7.8], "rev-vdW-DF2": [-13.1, -10.3, -8.5], "optB88-vdW": [-9.6, -7.6, -6.3], "HSE06-D3(BJ)": [-11.1, -8.7, -7.2], "spread": [3.5, 2.7, 2.2]}, "other_reactions": [{"equation": "O–H* + MoCl₅ → O–MoCl₄* + HCl", "doubts": ["Some of these results are doubtful; see the notes after them."], "r²SCAN+rVV10": {"top_eV": 1.68, "reaction_energy_with_the_by_product_in_the_gas_eV": 0.57}, "notes_on_the_results": {"doubts": ["Its saddle wasn't followed down to the reactants and the products."]}}]}}, "precursor_on_a_layer_with_one_molecule_missing": {"SiO₂": {"note": "These take the layer as given, though r²SCAN+rVV10 doesn't show it to stay at 400 or 550 °C.", "cell": "1.45 nm², with 137 atoms in the slab and its layer, 1×1 k-points and a cutoff of 540 eV", "not_searched": ["The clean face's reaction MoCl₅ → MoCl₄* + Cl* wasn't searched here."], "whole_molecule": {"held_by": "no bond or hydrogen bond, going by distances", "shortest_distances_Å": {"its Cl to the face's Si": 3.53}, "height_of_its_Mo_above_the_undisturbed_layer's_highest_heavy_atom_Å": 0.4, "bader_charge_of_the_bound_molecule_e": 0.0, "binding_energy_eV": {"r²SCAN+rVV10": -0.66, "rev-vdW-DF2": -0.58, "optB88-vdW": -0.86, "HSE06-D3(BJ)": -0.81, "spread": "0.28 eV (42%)"}, "vibrations": "estimated", "desorption": {"log10_prefactor_per_second_at_400_C": 16.5, "log10_rate_constant_per_second": {"r²SCAN+rVV10": [11.6, 12.7, "at once"], "rev-vdW-DF2": [12.4, "at once", "at once"], "optB88-vdW": [9.6, 11.2, 12.2], "HSE06-D3(BJ)": [10.1, 11.6, 12.5], "spread": [2.8, null, null]}}}, "fastest_reaction_by_r²SCAN+rVV10_at_400_C": {"equation": "O–H* + MoCl₅ → O–MoCl₄* + HCl", "sort": "exchange of its Cl with the face's O–H", "lengths_at_its_top_Å": {"O–H, parting": 1.31, "H–Cl, forming": 1.47, "Mo–O, forming": 1.99}, "barrier_eV": {"r²SCAN+rVV10": 0.84, "rev-vdW-DF2": 0.98, "optB88-vdW": 0.98, "HSE06-D3(BJ)": 1.0, "spread": "0.16 eV (19%)"}, "top_eV": {"r²SCAN+rVV10": 0.18, "rev-vdW-DF2": 0.41, "optB88-vdW": 0.12, "HSE06-D3(BJ)": 0.19, "spread": "0.29 eV (161%)"}, "reaction_energy_with_the_by_product_in_the_gas_eV": {"r²SCAN+rVV10": 0.12, "rev-vdW-DF2": 0.32, "optB88-vdW": 0.11, "HSE06-D3(BJ)": 0.03, "spread": "0.29 eV (242%)"}, "vibrations": "calculated and from the clean face and estimated", "log10_prefactor_per_second_at_400_C": 12.1, "notes_on_the_results": {"doubts": ["In DFT its products didn't keep the equation's bonds while they lay together on the surface, so only their energy apart is given."]}}, "log10_rate_of_the_fastest_reaction_per_site_per_second": {"r²SCAN+rVV10": [-2.1, -1.8, -1.5], "rev-vdW-DF2": [-4.3, -3.5, -3.0], "optB88-vdW": [-1.5, -1.3, -1.2], "HSE06-D3(BJ)": [-2.2, -1.9, -1.6], "spread": [2.8, 2.2, 1.8]}, "other_reactions": [{"equation": "O–[C₃H₉Si]* + MoCl₅ → O–MoCl₄* + [C₃H₉Si]Cl, where the inhibitor's group is in square brackets", "doubts": ["Some of these results are doubtful; see the notes after them."], "r²SCAN+rVV10": {"top_eV": 1.19, "reaction_energy_with_the_by_product_in_the_gas_eV": -0.05}, "notes_on_the_results": {"doubts": ["Its saddle wasn't followed down to the reactants and the products."]}}]}}, "comparison": {"about": "These are calculated steps on ideal slabs, and no forecast of whether or where a film grows, even where the methods agree. A rule that we built on such steps called 22 of 50 published cases of selective deposition rightly (44%), where always saying “no selectivity” gets 25. What follows comes from the same states as the rates above. The precursor's uptake is how often an empty site gains it for at least a second. Where the bound molecule stays that long, every collision is assumed to count, less any that a calculated saddle before that state turns back. Otherwise it's the collisions times the chance of its likeliest reaction that leaves its central atom there. It has a range where a product can fall back or carry that atom off, or where the whole molecule, if it ignored its neighbours, would fill most sites but leaves within a second, as the further step that uses that state up takes a second or no time. Where r²SCAN+rVV10 has a by-product leave within that second, its calculated exit is the further step, and gives no range. By our own criterion the inhibitor stays where a lone molecule takes the layer's form within 100 s at 100 Pa, and then can't return to the gas within a second. A form that loses an H to a metal, or an acidic one to a bare metallic nitride's N or a metal's adsorbed O (whose hop to the metal is assumed), stays instead unless it's over 0.2 eV uphill in free energy, with that H adsorbed or gone as H₂ at 0.1 Pa, and always where we lack the H's energy. The layer is then taken to be complete, unless heat removes one of its molecules, or takes one over the top of a scission on a metal (other than a β hydrogen's), within a second, which may only thin it, and the precursor then has no rate. Nor has it where a form that wouldn't last crosses such a top, or loses one of two fragments other than H, sooner than it returns to the gas. Otherwise, where no form stays the surface is taken to be clean, though a few molecules may still break there, and where only another form does, whose layer wasn't calculated, the precursor has no rate. A layer is full by our own cut-off on what a further molecule gains, and a missing molecule's site is as it was before the inhibitor came. Further bonds, cross-links and reactions of a molecule's leftover ligands are left out, and only a few sorts of loss were searched. A form that has given off a by-product is assumed not to return, though on a hydroxylated oxide it might, by taking a neighbouring OH's proton.", "the_inhibitor's_fate": {"H-terminated Si": {"r²SCAN+rVV10": ["reacts too slowly to stay", "reacts too slowly to stay", "reacts too slowly to stay"], "rev-vdW-DF2": ["reacts too slowly to stay", "reacts too slowly to stay", "reacts too slowly to stay"], "optB88-vdW": ["reacts too slowly to stay", "reacts too slowly to stay", "reacts too slowly to stay"], "HSE06-D3(BJ)": ["reacts too slowly to stay", "reacts too slowly to stay", "reacts too slowly to stay"], "ωB97M-V": ["reacts too slowly to stay", "reacts too slowly to stay", "reacts too slowly to stay"]}, "SiO₂": {"r²SCAN+rVV10": ["stays", "is thinned by heat", "is thinned by heat"], "rev-vdW-DF2": ["stays", "is thinned by heat", "is thinned by heat"], "optB88-vdW": ["stays", "is thinned by heat", "is thinned by heat"], "HSE06-D3(BJ)": ["stays", "is thinned by heat", "is thinned by heat"], "ωB97M-V": ["stays", "is thinned by heat", "is thinned by heat"]}}, "log10_of_the_precursor's_uptake_on_H-terminated Si_over_that_on_SiO₂": {"without the inhibitor": {"r²SCAN+rVV10": [-3.8, -2.9, -2.3], "rev-vdW-DF2": [-2.9, -2.1, -1.6], "optB88-vdW": [-4.1, -3.7, -3.0], "HSE06-D3(BJ)": [-1.2, -1.0, -0.7], "spread": [2.9, 2.7, 2.3]}}, "at_400_C": {"the inhibitor": "By r²SCAN+rVV10, on H-terminated Si the inhibitor reacts too slowly to stay, and on SiO₂ it is thinned by heat. On SiO₂ the inhibitor's own barrier is rough, as its top is no saddle. On SiO₂ heat removes a better-held molecule of the layer in very roughly 10^-2 s (C₃H₉OSi* + H* → C₃H₁₀OSi, +2.2 eV), but that uses up the acidic H, and so only thins it. What that leaves can differ from the calculated gap.", "without the inhibitor": "By r²SCAN+rVV10, on H-terminated Si the precursor is taken up by reacting (Si–H* + MoCl₅ → Si–MoCl₄* + HCl), at about 10^-1 s⁻¹. On H-terminated Si every H is taken to stay, but some may leave as H₂ at this temperature, and the uptake at the freed atoms, which is left out, could be far faster and so overturn any lead of the other face's. On H-terminated Si the precursor also reacts and leaves again (Si–H* + MoCl₅ → Si–Cl* + MoHCl₄), at about 10^-1 s⁻¹, which doesn't deposit its central atom but changes the face. On SiO₂ the precursor is taken up by reacting (O–H* + MoCl₅ → O–MoCl₄* + HCl), at about 10^2 s⁻¹. On SiO₂ that reaction may have an easier way than the one that is given, so the rate may be too low. Its calculated uptake is at least tenfold faster on SiO₂ by all 4 methods. It's over 1 s⁻¹ on both by optB88-vdW and HSE06-D3(BJ)."}}}